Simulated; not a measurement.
{"formula": "CuScS2", "space_group": "P3m1", "property": "point defect", "of": {"defect": "N on S's site", "site": ["S", "1a", 0, 0, 0.6232]}, "method": {"name": "HSE06 supercell at one k-point, with the atoms held where r²SCAN left them after a search in PBEsol, and corrected for its size", "program": "VASP 6.6.1, with our DFT code for the band gap and the permittivities, and pydefect 0.10.1 for the correction", "known_error": "Only two deep acceptors' levels were checked, which were 0.06 and 0.13 eV deeper than measured."}, "notes": ["Charges from +1 to −1 were calculated, in a supercell of 48 atoms whose images lie 9.6 Å apart. There, at one mean-value k-point, away from Γ, VASP relaxed nine defect structures with PBEsol, and then, with r²SCAN, the best at each charge that the defect held. A relaxation stops, often at its first step in the second functional, once it is predicted to gain under 4 meV more in the first or 8 meV in the second, and that gain is counted. One that runs out of steps may have up to 50 meV left. The size correction (after Kumagai and Oba) uses a static permittivity of 12 to 21 by axis. Of two sites it is on the one that is lowest at a charge of −1, by 0.23 eV in PBEsol. Its other charges were started only there, and on another site its levels may differ.", "Only the nearest neighbours are listed, so longer bonds may be left out.", "A shallow level's depth isn't the hybrid's own, since the model takes its mass and permittivity from the study in r²SCAN.", "The remaining notes are on the crystal's structure and ground state.", "r²SCAN puts Cu's and Ag's filled d levels too high, so such a compound's gap is typically 0.6 to 1.1 eV too narrow, and can close."], "caution": "Some of these results are doubtful; see the notes after them.", "structure": {"cell": {"a": 3.735, "c": 5.997}, "sites": [["Cu", "1a", 0, 0, 0], ["Sc", "1b", "1/3", "2/3", 0.3989], ["S", "1a", 0, 0, 0.6232], ["S", "1c", "2/3", "1/3", 0.1401]], "relaxed_in": "r²SCAN", "starting_structure": "a measured one from the Crystallography Open Database"}, "values": {"host_band_gap_eV": 1.89, "stable_charges": [0, -1], "transition_levels": [{"charges": "0/-1", "above_valence_band_eV": 0.03, "below_conduction_band_eV": 1.86, "kind": "shallow acceptor"}]}, "ground_state": {"method": "r²SCAN", "program": "our DFT code", "energy_above_hull_meV_per_atom": 0, "magnetic_order": "none"}, "notes_on_the_results": {"notes": ["VASP then ran HSE06 on two of the defect's structures and on the perfect cell, with the atoms held. Those are the states that were stable in r²SCAN or might become so, and the hybrid hasn't tested any other charge. The valence-band top is the perfect cell's highest level, moved by r²SCAN's step from its k-point to the true top, and the gap of 1.9 eV is HSE06's by our DFT code.", "As the Fermi level rises through the gap, the defect's charge goes from 0 to −1. (0/−1) is shallow: no deeper state of its hole was found, and a hydrogen-like model with a calculated band mass of 0.72 free-electron masses binds it by roughly 0.032 eV. No positive state was found to be stable in the gap.", "Counting from the valence-band top, the study from r²SCAN's energies, in the same gap, has (0/−1) shallow, about 0.032 eV from the valence-band top by a hydrogen-like model.", "At a charge of −1, it has 1 Cu at 1.92 Å and 3 Sc at 2.08 Å, where S had 1 Cu at 2.26 Å and 3 Sc at 2.54 Å, and lies 0.4 Å off the site, and one Cu atom has moved 0.8 Å towards the defect's site.", "In HSE06 some of the charge is in a band at a charge of 0, so that state is left out.", "These further numbers aren't settled. A state at a charge of 0 isn't counted, since some of the charge is in a band. If it is counted, then by HSE06's own states, at 0 and −1, (0/−1) lies 0.04 eV above the valence-band top. The energy of so spread a hole depends on the cell. At its one k-point, the perfect crystal's highest filled level lies 0.17 eV below the valence-band top, and the hole gains up to 0.15 eV by exchange with itself."]}, "run_times": {"this_property": ["Our DFT code, r²SCAN single point (4 atoms, 144 k-points): 5 s on 4 vCPUs (AMD EPYC).", "Our DFT code, HSE06 single point with band energies (4 atoms, 243 k-points, bands at 2 k-points): 26 s on 16 vCPUs (AMD EPYC).", "Our DFT code, r²SCAN single point with band energies (4 atoms, 288 k-points, bands at 4 k-points): 6 s on 4 vCPUs (AMD EPYC).", "Our DFT code, r²SCAN DFPT Γ-point phonons, permittivity and Born charges with their ground state (4 atoms, 243 k-points, further k-points of its own for the field's response): 38 s on 4 vCPUs (AMD EPYC).", "pydefect, finite-size charge corrections, 9 runs: 2 to 3 s each on 4 vCPUs (AMD EPYC), summing to 21 s.", "Its runs, timed or not, include those on the perfect crystal, and the semilocal search for the defect's structures."]}}